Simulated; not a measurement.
{"formula": "Ca2CrTaO6", "space_group": "C2/m", "property": "magnetic ground state among collinear orders", "method": {"name": "r²SCAN+U (U = 1 eV on Cr)", "program": "dft", "known_error": "On oxides and halides with a U in our tests, it told rightly whether a magnet has a net moment or is an antiferromagnet in 158 of 184, missed measured ordered moments by 0.3 μB on average, and gave an order to 10 of 11 that really have none. Its competing phases and elements may have used any of our builds. Put on one zero, their energies agreed within 0.13 meV per atom in nine of ten, but about one magnetic run in fifty ended in another state."}, "notes": ["The moments are spins alone, and a site's is that within a sphere whose radius is about 0.4 of its atom's shortest bond.", "The values with spin–orbit coupling rest on a further run, with no atom moved and the spins started along c. All the others leave it out.", "In our tests on oxides, the gap in r²SCAN with a U missed measured ones by 0.5 eV on average, and was about as often too wide as too narrow."], "caution": "Some of these results are doubtful; see the notes after them.", "structure": {"cell": {"a": 9.427, "b": 5.482, "c": 5.483, "beta": 125.36}, "sites": [["Ca", "4i", 0.2509, 0, 0.7659], ["Cr", "2a", 0, 0, 0], ["Ta", "2d", 0, 0.5, 0.5], ["O", "4i", 0.2507, 0, 0.3418], ["O", "8j", 0.0496, 0.2497, 0.7992]], "relaxed_in": "r²SCAN+U (U = 1 eV on Cr)", "starting_structure": "a calculated one from the Alexandria database"}, "values": {"magnetic_order": "antiferromagnetic", "kind_of_order_is_decided_in_this_method": true, "net_moment_μB_per_formula_unit": 0.0, "site_moments_μB": {"Cr": [2.39, -2.39]}, "with_spin_orbit": {"sizes_of_spin_moments_μB": {"Cr": 2.39}}, "without_it_on_the_same_k_points": {"sizes_of_spin_moments_μB": {"Cr": 2.39}}, "list_of_orders": [{"order": "the ground state's order (spins opposed in half of the Cr–Cr pairs at 5.46 Å and all at 5.48 Å)", "energy_meV_per_magnetic_atom": -12.0}, {"order": "spins opposed in half of the Cr–Cr pairs at 5.46 Å and half at 5.48 Å", "energy_meV_per_magnetic_atom": -10.2}, {"order": "spins opposed in all of the Cr–Cr pairs at 5.46 Å and none at 5.48 Å", "energy_meV_per_magnetic_atom": -8.4}, {"order": "parallel spins", "energy_meV_per_magnetic_atom": 0}]}, "ground_state": {"method": "r²SCAN+U", "program": "dft", "energy_above_hull_meV_per_atom": 15}, "notes_on_the_results": {"notes": ["By their coarse meshes of k-points, the list's energies can be several meV off.", "The crystal lies 15 meV per atom above another structure of this formula, one from the Materials Project in space group P2_1/c.", "Spins are opposed in half of the Cr–Cr pairs at 5.46 Å and in all at 5.48 Å. The spins form alternating (1 1 −1) layers, 3.9 Å apart.", "This is the lowest state found from seven collinear starts. The list's distances and energies, per Cr, are from rougher runs with fewer k-points, on the structure relaxed from parallel spins. With the full k-points, and relaxed only where that promised a gain, this state lies 11.9 meV per Cr below parallel spins. Relaxing this order promised next to no gain, so its structure is the one to which the parallel start relaxed. The list leaves out the state without moments, which lies at +3040."]}}